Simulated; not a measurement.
{"formula": "Y3Ni6Al2", "space_group": "Im-3m", "property": "orbital make-up of the electronic states", "method": {"name": "r²SCAN, with Löwdin's projections of the states", "program": "our DFT code", "known_error": "In our tests on 61 crystals, our DFT code and VASP agreed within 0.05 eV on a centre and 1 point on a share nine times in ten, but another choice of orbitals often changes a share by 10 to 60% of itself, and typically moves a centre by 0.1 eV, or by 0.3 for an early metal's d and 0.7 for a metal's p."}, "notes": ["Our DFT code projects the states on free atoms' orbitals, made orthogonal by Löwdin's method, and our own script averages over energy, so counts and shares are approximate.", "A shell's centre is the mean energy of the middle 80% of its filled states, over all its element's atoms, and its marks are the means around their 10% and 90% points. Its count includes its share of the bonds, so a formally empty shell has one too.", "Energies are from the Fermi level, and states are counted down to −12 eV, or −17 for Y 4d and Al 3p. A shell may have gaps between its marks, so its centre is a mean and needn't be a level. Weight in a distant band can pull a mark far out, and the centre too.", "Densities of states are of both spins, and are converged to about 5%, except beside narrow peaks and in dips. Those at the Fermi level are averaged over about 0.1 eV, so beside a steep edge they take in its tail.", "The rest of the states lies in shells that aren't named, such as most elements' outer s, or in no orbital, as between the atoms. Most metals' empty p shells aren't projected on, so their neighbours' counts and shares take in part of that weight.", "The d shell of Y is wide enough to take in part of the neighbours' states, so its weight in the filled states and at the Fermi level can be too high."], "structure": {"cell": {"a": 8.882}, "sites": [["Y", "12e", 0.2942, 0, 0], ["Ni", "24h", 0, 0.3332, 0.3332], ["Al", "8c", 0.25, 0.25, 0.25]], "relaxed_in": "r²SCAN", "starting_structure": "a measured one from the Crystallography Open Database"}, "values": {"filled_shells": {"Y 4d": {"electrons_per_atom": 2.2, "centre_eV": -2.38, "lower_mark_eV": -5.2, "upper_mark_eV": -0.4}, "Ni 3d": {"electrons_per_atom": 8.9, "centre_eV": -2.01, "lower_mark_eV": -3.2, "upper_mark_eV": -1.0}, "Al 3p": {"electrons_per_atom": 2.4, "centre_eV": -3.13, "lower_mark_eV": -5.3, "upper_mark_eV": -0.7}}, "states_at_the_fermi_level_per_eV_per_atom": 0.55, "mean_states_per_eV_per_atom_in_ranges_from_the_fermi_level": {"−1.5 to 0 eV": 1.28, "−0.3 to 0 eV": 0.62, "0 to 0.3 eV": 0.51, "0 to 1.5 eV": 0.59}, "shares_at_the_fermi_level_percent": {"Ni 3d": 35, "Y 4d": 32, "Al 3p": 18, "the rest": 15}, "states_at_the_fermi_level_per_eV_per_atom_of_its_element": {"Y 4d": 0.64, "Ni 3d": 0.35, "Al 3p": 0.55}}, "ground_state": {"method": "r²SCAN", "program": "our DFT code", "energy_above_hull_meV_per_atom": 0, "magnetic_order": "none"}, "notes_on_the_results": {"notes": ["Within 1.5 eV of the Fermi level the density of states, per eV and atom and averaged over about 0.1 eV, is highest (2.87) at −1.25 eV. Within 1.5 eV of the Fermi level it is lowest (0.20) at +1.05 eV."]}, "run_times": {"this_property": ["Our DFT code, r²SCAN single point with density of states (22 atoms, 6×6×6 k-mesh, 11×11×11 k-mesh for the density of states): 25 s on 16 vCPUs (AMD EPYC)."]}}